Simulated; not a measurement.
{"formula": "GdYW2Si2C", "space_group": "Cm", "property": "orbital make-up of the electronic states", "method": {"name": "r²SCAN, with Löwdin's projections of the states", "program": "our DFT code", "known_error": "In our tests on 61 crystals, our DFT code and VASP agreed within 0.05 eV on a centre and 1 point on a share nine times in ten, but another choice of orbitals often changes a share by 10 to 60% of itself, and typically moves a centre by 0.1 eV, or by 0.3 for an early metal's d and 0.7 for a metal's p."}, "notes": ["Our DFT code projects the states on free atoms' orbitals, made orthogonal by Löwdin's method, and our own script averages over energy, so counts and shares are approximate.", "A shell's centre is the mean energy of the middle 80% of its filled states, over all its element's atoms, and its marks are the means around their 10% and 90% points. Its count includes its share of the bonds, so a formally empty shell has one too.", "r²SCAN puts Gd's filled 4f states about 3 eV too high, and its empty ones too low.", "Densities of states are of both spins, and are converged to about 5%, except beside narrow peaks and in dips. Those at the Fermi level are averaged over about 0.1 eV, so beside a steep edge they take in its tail.", "The rest of the states lies in shells that aren't named, such as most elements' outer s, or in no orbital, as between the atoms. Most metals' empty p shells aren't projected on, so their neighbours' counts and shares take in part of that weight.", "The d shells of Gd and Y are wide enough to take in part of the neighbours' states, so their weight in the filled states and at the Fermi level can be too high.", "These states are calculated without spin–orbit coupling, which would split Gd 4f and W 5d.", "The remaining notes are on the crystal's structure and ground state.", "r²SCAN can choose the wrong magnetic order in a metal."], "caution": "The crystal's structure or ground state is in some doubt; see the notes after the results.", "values": {"filled_shells": {"Gd 5d": {"electrons_per_atom": 2.2, "centre_eV": null, "lower_mark_eV": null, "upper_mark_eV": -0.6}, "Gd 4f": {"electrons_per_atom": 7.0, "centre_eV": -5.0, "lower_mark_eV": -5.1, "upper_mark_eV": -4.9}, "Y 4d": {"electrons_per_atom": 2.1, "centre_eV": -2.72, "lower_mark_eV": null, "upper_mark_eV": -0.6}, "W 5d": {"electrons_per_atom": 5.0, "centre_eV": -2.89, "lower_mark_eV": -6.0, "upper_mark_eV": -0.8}, "Si 3p": {"electrons_per_atom": 3.0, "centre_eV": -3.41, "lower_mark_eV": -6.1, "upper_mark_eV": -1.4}, "C 2p": {"electrons_per_atom": 3.2, "centre_eV": -3.62, "lower_mark_eV": -5.1, "upper_mark_eV": -1.6}}, "states_at_the_fermi_level_per_eV_per_atom": 0.25, "mean_states_per_eV_per_atom_in_ranges_from_the_fermi_level": {"−1.5 to 0 eV": 0.47, "−0.3 to 0 eV": 0.29, "0 to 0.3 eV": 0.2, "0 to 1.5 eV": 0.5}, "shares_at_the_fermi_level_percent": {"W 5d": 52, "Gd 5d": 15, "Y 4d": 14, "Si 3p": 8, "C 2p": 3, "Gd 4f": 1, "the rest": 7}, "states_at_the_fermi_level_per_eV_per_atom_of_its_element": {"Gd 5d": 0.26, "Gd 4f": 0.025, "Y 4d": 0.26, "W 5d": 0.46, "Si 3p": 0.068, "C 2p": 0.047}}, "structure": {"cell": {"a": 11.053, "b": 3.855, "c": 7.144, "beta": 125.43}, "sites": [["Gd", "2a", 0, 0, 0], ["Y", "2a", 0.1511, 0, 0.5958], ["W", "2a", 0.3686, 0, 0.2164], ["W", "2a", 0.7834, 0, 0.3816], ["Si", "2a", 0.4431, 0, 0.6337], ["Si", "2a", 0.7082, 0, 0.963], ["C", "2a", 0.5764, 0, 0.3005]], "relaxed_in": "r²SCAN", "starting_structure": "a calculated one from the Open Quantum Materials Database"}, "ground_state": {"method": "r²SCAN", "program": "our DFT code", "energy_above_hull_meV_per_atom": 0, "magnetic_order": "antiferromagnetic", "kind_of_order_is_decided_in_this_method": false}, "notes_on_the_results": {"notes": ["Part of Gd 5d lies far down, among the s bands, which pull its lower mark down to −8.3 eV, and can pull its centre too, which comes out at −2.80 eV, so neither is given as a value.", "Part of Y 4d lies far down, among the s bands, which pull its lower mark down to −8.1 eV, so that isn't given as a value.", "Energies are from the Fermi level, and states are counted down to −12 eV, or −17 for Gd 5d, Y 4d, W 5d, Si 3p and C 2p. A shell may have gaps between its marks, so its centre is a mean and needn't be a level. Weight in a distant band can pull a mark far out, and the centre too.", "Within 1.5 eV of the Fermi level the density of states, per eV and atom and averaged over about 0.1 eV, is highest (0.73) at +1.40 eV. Within 1.5 eV of the Fermi level it is lowest (0.19) at +0.15 eV.", "The remaining notes are on the crystal's structure and ground state.", "The magnetic order is undecided, since the lowest states are too close to rank with confidence."]}, "run_times": {"this_property": ["Our DFT code, r²SCAN single point with density of states (14 atoms, 180 k-points, 1,224-point k-mesh for the density of states, spin-polarised): 4.1 min on 16 vCPUs (Intel Xeon)."]}}